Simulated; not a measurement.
{"formula": "IrZn4Ga", "space_group": "C2/c", "property": "plasma frequency and Fermi velocity", "method": {"name": "r²SCAN", "program": "The DFT code and BoltzTraP2 26.3.1", "known_error": "In our tests on 28 metals, its plasma frequencies missed the measured ones by 13% in the median and were mostly too high, most of all in the magnets Fe and FeSn, at 1.7 and 2.6 times the measured."}, "notes": ["BoltzTraP2 interpolated the bands from 880 irreducible k-points. The sums over the Fermi surface are at 300 K, without spin–orbit coupling. The plasma frequency is Drude's, unscreened. All electrons are taken to have one mean free path λ, which isn't calculated. Correlations that make electrons heavier are left out."], "structure": {"cell": {"a": 5.001, "b": 14.301, "c": 4.859, "beta": 92.99}, "sites": [["Ir", "4e", 0, 0.1396, 0.25], ["Zn", "8f", 0.2371, 0.0253, 0.6146], ["Zn", "8f", 0.2473, 0.198, 0.7588], ["Ga", "4e", 0, 0.6314, 0.25]], "relaxed_in": "r²SCAN", "starting_structure": "a calculated one from the Alexandria database"}, "values": {"plasma_frequency_eV": 2.73, "rms_fermi_velocity_1e5_m_per_s": 5.21, "resistivity_times_mean_free_path_1e-16_ohm_m2": 37.0, "lowest_plasma_frequency_eV": 2.44, "highest_plasma_frequency_eV": 3.0, "resistivity_times_mean_free_path_along_best_axis_1e-16_ohm_m2": 34.3, "resistivity_times_mean_free_path_along_worst_axis_1e-16_ohm_m2": 41.7}, "ground_state": {"method": "r²SCAN", "program": "dft", "energy_above_hull_meV_per_atom": 100, "magnetic_order": "none"}, "notes_on_the_results": {"notes": ["The plasma frequency is 3.00 eV at 12° from the normal to the ab plane, 2.73 along b and 2.44 at 12° from a, with a root mean square of 2.73. On their own k-mesh, these sums have 0.15 states per eV and atom at the Fermi level.", "The resistivity times λ is 34.3 × 10⁻¹⁶ Ω m² at 13° from the normal to the ab plane, 35.8 along b and 41.7 at 13° from a, with a harmonic mean of 37.0."]}, "run_times": {"this_property": ["r²SCAN single point with band energies, 5 runs (12 atoms, 256 k-points): from 17 s (bands at 144 k-points) to 40 s (bands at 880 k-points) on 16 vCPUs (Intel Xeon), summing to 2.2 min.", "BoltzTraP2, band interpolation and Boltzmann transport, 3 runs (12 atoms): from 5 s (5 bands, 144 irreducible k-points) to 6 s (5 bands, 880 irreducible k-points) on 4 vCPUs (AMD EPYC), summing to 16 s.", "Together these used 37 vCPU-minutes."]}}